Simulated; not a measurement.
{"formula": "BaYMn2O5", "space_group": "P4/mmm", "property": "surface energy and work function", "of": {"face": "(1 0 0)", "terminations": ["BaYO2, with Mn2O3 at 1.96 Å beneath it as cut", "Mn2O3, with BaYO2 at 1.96 Å beneath it as cut"]}, "method": {"name": "r²SCAN on a slab", "program": "dft", "known_error": "In our r²SCAN tests on four faces of Fe and Ni, work functions were 0.25 to 1.0 eV too low, and Fe's mean surface energy matched measurement; other magnets' are untested."}, "notes": ["The slab was started in the crystal's magnetic order, and no other was tried at the face.", "The surface stress is rough: in our test on one face of a metal, it went from 0.8 to 1.9 N/m with the mesh and the thickness.", "The moments are sizes, for each element's outermost atoms, however deep those lie. Each is within a sphere whose radius is about 0.4 of its atom's shortest bond, so a change in that bond at the face changes the value by that alone.", "The cut breaks 13.6 Ba–O (2.78 to 3.06 Å), 6.8 Mn–O (1.99 Å) and 6.8 Y–O (2.42 Å) bonds per nm², for the two new faces together.", "The slab's two sides differ, so its energy and stress are their means, and any pair of numbers is in the order of the terminations.", "The slab's atoms weren't shaken in DFT, so any distortion that orders the orbitals at the face may have been missed. In our tests with a U on six faces whose ions have a choice of orbitals, shaking lowered two surface energies, by 12 and 23%.", "The slab is bare and stoichiometric. A learned potential (PET-OMat) chose its cut and starting positions, from which r²SCAN relaxed it, with its middle held. A reconstruction may have been missed, and no other thickness was tried.", "The remaining notes are on the crystal's structure and ground state.", "A measured crystal that otherwise matches it is reported with a distortion to a lower symmetry, which the calculated one lacks.", "Without a U, r²SCAN can turn an insulating oxide or halide with moments into a metal.", "r²SCAN can give a metal moments that are too large, or that the real one lacks, and can choose the wrong order."], "caution": "Some of these results are doubtful; see the notes after them.", "structure": {"cell": {"a": 3.925, "c": 7.503}, "sites": [["Ba", "1a", 0, 0, 0], ["Y", "1b", 0, 0, 0.5], ["Mn", "2h", 0.5, 0.5, 0.2692], ["O", "1c", 0.5, 0.5, 0], ["O", "4i", 0, 0.5, 0.3123]], "relaxed_in": "r²SCAN", "starting_structure": "a calculated one from the Materials Project", "slab": {"atoms": 27, "thickness_A": 11.8, "surface_cell": {"a": 3.93, "b": 7.5, "gamma": 90.0}}}, "values": {"mean_surface_energy_J_per_m2": 1.37, "work_function_eV": [1.31, 4.44], "mean_tensile_surface_stress_averaged_over_directions_N_per_m": 2.4, "outer_atoms_move_out_from_slab_middle_A": [{"Ba": -0.09, "Y": -0.17, "O": 0.11}, {"Mn": -0.04, "O": -0.11}], "moment_within_spheres_of_topmost_atoms_μB": [{"Mn": 3.6}, {"Mn": 3.43}], "their_moment_within_spheres_in_the_crystal_μB": [{"Mn": 3.54}, {"Mn": 3.54}]}, "ground_state": {"method": "r²SCAN", "program": "dft", "energy_above_hull_meV_per_atom": 0, "magnetic_order": "antiferromagnetic"}, "notes_on_the_results": {"notes": ["In r²SCAN+U (U = 1.7 eV on Mn) the crystal is a metal. Here it's relaxed and cut without the U, which our slabs keep only for closed shells, or for magnets with a clear gap. The slab's d or f electrons may still have settled in other orbitals than the crystal's, which isn't checked directly.", "The remaining notes are on the crystal's structure and ground state.", "The Mn ions lie on a symmetry axis and, by a rough count from the net moment, may have their d level partly filled, and no run started from a Jahn–Teller distortion that alternates from ion to ion. So r²SCAN could have missed a gap that needs such a distortion, or an order of the orbitals or charges."]}, "run_times": {"this_property": ["The learned potential PET-OMat, first guess at the structure, which DFT may not use (9 atoms): 13 s on 4 vCPUs (AMD EPYC).", "The learned potential PET-OMat, screening and relaxations of candidate slabs, 3 runs (at most 96 atoms): from 41 s (1 face) to 3.4 min (13 faces) on 16 vCPUs (AMD EPYC), summing to 5.1 min.", "r²SCAN relaxation in a fixed cell, 3 runs (spin-polarised, cell with vacuum, 5 steps): from 29 s (18 atoms, 100 k-points) to 2.2 min (54 atoms, 25 k-points) on 16 vCPUs (AMD EPYC), summing to 4.3 min.", "r²SCAN single point, 6 runs (spin-polarised): from 18 s (9 atoms, 1,764 k-points) to 2.9 min (54 atoms, 49 k-points, cell with vacuum) on 16 vCPUs (AMD EPYC), summing to 7.5 min.", "Together these used 4.5 vCPU-hours.", "These runs were for 3 cuts of its faces together."]}}